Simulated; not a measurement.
{"step": "HfCp2Cl2* → HfCp2Cl* + Cl*", "abbreviations": {"Cp": "cyclopentadienyl, C5H5"}, "face": "HfSi(210)", "about": "Part of a network of reactions for the thermal atomic layer deposition of HfSi on itself. The slab was cut from the crystal at rev-vdW-DF2's lattice (a = 6.878, b = 3.778, c = 5.234 Å), and is 6.0 Å thick, with its lowest 42% of atoms held and Si outermost. In rev-vdW-DF2 it had the lowest surface energy of 39 endings of 9 low-index faces that aren't polar, each in its smallest cell, at chemical potentials midway between those of the film's equilibria with its two neighbouring solids. In rev-vdW-DF2's tests of this slab with Cl, CO and an adatom, a finer k-mesh than the energies' moved an energy of adsorption by up to 0.004 eV (0.2%), a wider cell (where the site was the same) by 0.009 eV (0.5%), and more held layers by 0.07 eV (4.1%), where the percentages are of those energies' mean size.", "method": "Plane-wave PAW DFT in our DFT code. rev-vdW-DF2 made the structures and vibrations, from starts that learned potentials proposed, and r²SCAN+rVV10, optB88-vdW and RPBE are single points on those structures. optB88-vdW is close kin to rev-vdW-DF2, so their agreement shows little, and RPBE has no dispersion, so it binds large fragments too weakly. A star marks what is adsorbed. Each fragment is alone in its cell on a clean face, where a film that grows is crowded and rough. Energies are electronic, with no zero-point energy unless they say so. The slab is Hf48Si48, with its lowest 40 atoms held, in a cell of 2.14 nm² by 25 Å, with a dipole correction. Its k-mesh is 2×2 shifted for structures and 2×2 shifted for energies, which are extrapolated from a Gaussian smearing of 0.2 eV. Each energy had a search for lower electronic states. rev-vdW-DF2's also tested for a magnet, and the other methods have spin only where it found one. Wavenumbers are with the slab held still, so by the reduced mass the stretch of a bond to one of its atoms is too low, by up to about half where that atom is much the lighter. Reactants and products are each at their lowest found, and apart, from runs that aren't among those timed here. For a metal complex that any cycle doses, a whole silane, H2, O2, O3 and N2O, that is only among the forms in which it lands from the gas. Free molecules and solids were relaxed in rev-vdW-DF2 too, in cells and meshes of their own, and each method has one cutoff for them and the slab. Atoms count as bonded within 1.22 times the sum of their covalent radii plus 0.1 Å, and hollows of different stacking aren't told apart.", "search": "The learned potential PET-MAD began 18 scans and 40 guesses with the bonds half made, and refined the lowest, which it also tried at 24 other places. Another learned potential climbed from 32 copies of the lowest tops. DFT tried 2 of the lowest paths, and a lower one may exist. Moves between sites and conformers are taken to be faster than the step. One calculator jumped between all these structures, which is the likely cause of any warning on its trajectory's energy.", "known_errors": ["Against 15 barriers of small molecules on Ru, Rh, Ir and NiAl, derived from measurements (three are those of functionals that match molecular beams, one of them RPBE), the mean absolute error was 0.41 eV (46% of the mean size) in rev-vdW-DF2, 0.50 (55%) in r²SCAN+rVV10, 0.35 (39%) in optB88-vdW and 0.16 (18%) in RPBE. On average rev-vdW-DF2 put the 7 from the gas 0.56 eV (77%) too low, the 5 splittings on the surface 0.29 eV (31%) too low and the 3 recombinations 0.28 eV (22%) too high. In rev-vdW-DF2, 29 differences between them of over 0.2 eV (0.87 on average) were 58% off, and 86% had the right sign. So rev-vdW-DF2 missed our pass mark (0.2 eV and 25%, with differences under 50% off and 85% right in sign). RPBE met it. Trends between faces are barely tested. No measured case had a halogen, a precursor or a large ligand, or was on Mo or a silicide.", "In all 26 whole reactions that were checked against tabulated enthalpies (of metal halides, carbonyls and RuO₄), all four methods put the way from the gaseous precursor to the film too far uphill, by a mean 1.6 to 1.9 eV a molecule (47% to 57% of the mean size). Their spread doesn't show this error, and how it's shared among the steps is unknown.", "A random 162 steps were searched again on PET-MAD alone, about three times as hard and from another seed. In rev-vdW-DF2 its top was over 0.1 eV lower (about 14% of a typical barrier) in 24, and that much higher in 11. Only 10 of the lower ones were converged saddles that lead to the products, and those were at most 0.5 eV lower.", "As a test of the program alone, VASP made r²SCAN+rVV10 single points on the same structures for 1099 steps of smaller fragments without spin. Its barriers differed from our DFT code's by a mean 0.004 eV (0.6% of their mean size), and by at most 0.03."], "outcome": "The top is a saddle that was converged on DFT's forces, with a negative curvature along its mode. DFT relaxations from its two sides gave the structures before and after it. Those could stop at 0.05 eV/Å, so either may be a shelf and no true minimum.", "top_above_the_reactants_eV": {"rev-vdW-DF2": 0.09, "r²SCAN+rVV10": 0.09, "optB88-vdW": 0.09, "RPBE": 0.11, "range": "0.02 eV, of values near zero (0.00 eV without RPBE)"}, "top_above_the_free_molecule_eV": {"rev-vdW-DF2": -1.87, "r²SCAN+rVV10": -2.0, "optB88-vdW": -1.98, "RPBE": -0.1, "range": "1.90 eV, 128% of their mean size (0.13 eV without RPBE)", "signs": "agree"}, "reaction_energy_eV": {"rev-vdW-DF2": 0.03, "r²SCAN+rVV10": 0.12, "optB88-vdW": 0.14, "RPBE": 0.38, "range": "0.35 eV, 209% of their mean size (0.11 eV without RPBE)", "signs": "too near zero to tell"}, "rates": {"about": "By transition-state theory, at kT/h over the highest in free energy of the top and the two sides, with no tunnelling, diffusion or count of equivalent paths. Where two fragments meet, a constant is per site, and is to be multiplied by both coverages. The adsorbate's atoms vibrate harmonically on a rigid slab, with imaginary modes and those under 50 cm⁻¹ raised to that, which understates the entropy of what is loosely bound.", "°C": [200, 300, 400], "forward": {"rev-vdW-DF2_zero_point_change_to_the_top_eV": -0.01, "rev-vdW-DF2_prefactor_over_the_top_at_300_°C_per_s": "1.6e+12", "log10_rate_constant_per_s": {"rev-vdW-DF2": [11.4, 11.5, 11.6], "r²SCAN+rVV10": [11.3, 11.5, 11.6], "optB88-vdW": [11.4, 11.5, 11.6], "RPBE": [10.0, 10.7, 11.1], "range": [1.4, 0.8, 0.5], "range_without_RPBE": [0.1, 0.0, 0.0]}}, "backward": {"rev-vdW-DF2_zero_point_change_to_the_top_eV": 0.1, "rev-vdW-DF2_prefactor_over_the_top_at_300_°C_per_s": "1.6e+12", "log10_rate_constant_per_s": {"rev-vdW-DF2": [10.7, 10.9, 11.1], "r²SCAN+rVV10": [11.6, 11.6, 11.7], "optB88-vdW": [11.7, 11.8, 11.8], "RPBE": [13.0, 13.1, 13.1], "range": [2.3, 2.2, 2.0], "range_without_RPBE": [1.0, 0.9, 0.7]}}, "from_the_gas": {"about": "Of an ideal gas that is trapped at every collision, and then either leaves or takes this step, on 15 sites a nm².", "collisions_per_site_and_s_at_10_Pa": [4100.0, 3800.0, 3500.0], "log10_chance_per_collision": {"rev-vdW-DF2": [0.0, 0.0, 0.0], "r²SCAN+rVV10": [0.0, 0.0, 0.0], "optB88-vdW": [0.0, 0.0, 0.0], "RPBE": [-6.6, -6.1, -5.8], "range": [6.6, 6.1, 5.8], "range_without_RPBE": [0.0, 0.0, 0.0]}}}, "in_rev-vdW-DF2": {"apart": {"HfCp2Cl2*": "Hf to 1 Si; Cl to 1 Hf (×2)", "HfCp2Cl*": "Hf to 3 Hf and 2 Si; C to 1 Hf (×3); H to 1 Hf; Cl to 1 Hf", "Cl*": "Cl to 1 Hf"}, "along_the_path": {"before": {"eV_against_the_top_on_the_structures_mesh": -0.09, "parting_Hf1–Cl22_Å": 2.69, "bonded": "Hf to 1 Si; Cl to 1 Hf (×2)"}, "top": {"eV_against_the_top_on_the_structures_mesh": 0.0, "parting_Hf1–Cl22_Å": 3.26, "bonded": "Hf to 1 Si; Cl to 1 Hf (×2)"}, "after": {"eV_against_the_top_on_the_structures_mesh": -0.02, "parting_Hf1–Cl22_Å": 3.74, "bonded": "Hf to 1 Hf and 1 Si; Cl to 1 Hf (×2)"}}, "at_the_top": {"bonds_to_the_slab_Å": {"Hf1–Si(s)": [2.82], "Cl22–Hf(s)": [2.46], "Cl23–Hf(s)": [2.56]}, "own_bonds_Å": {"Hf1–C2": 2.54, "Hf1–C4": 2.54, "C2–C4": 1.42, "Hf1–C6": 2.5, "C4–C6": 1.42, "Hf1–C8": 2.47, "C6–C8": 1.42, "Hf1–C10": 2.5, "C2–C10": 1.42, "C8–C10": 1.42, "Hf1–C12": 2.55, "Hf1–C14": 2.54, "C12–C14": 1.41, "Hf1–C16": 2.49, "C14–C16": 1.42, "Hf1–C18": 2.52, "C16–C18": 1.42, "Hf1–C20": 2.54, "C12–C20": 1.42, "C18–C20": 1.42, "Hf1–Cl23": 2.55}, "bader_charge_e": -0.31, "bader_charges_e": {"Hf1": 1.97, "C2": -0.13, "C4": -0.15, "C6": -0.15, "C8": -0.16, "C10": -0.15, "C12": -0.13, "C14": -0.14, "C16": -0.16, "C18": -0.16, "C20": -0.17, "Cl22": -0.69, "Cl23": -0.68}, "work_function_eV": {"clean": 4.4, "with_it": 3.77}, "d_band_centre_of_the_bonded_atoms_when_clean_eV": 1.36, "largest_move_of_a_slab_atom_Å": 0.22, "wavenumbers_cm-1": "47i 35 43 48 59 75 82 83 131 145 155 158 220 229 242 262 265 270 280 291 302 586 595 598 601 794 798 801 810 813 828 831 832 834 841 890 896 899 913 1003 1005 1009 1012 1047 1050 1052 1062 1128 1130 1241 1245 1357 1361 1365 1369 1422 1424 1429 1432 3071 3097 3116 3125 3143 3149 3154 3159 3164 3171", "structure_Å": "Hf1 0.00 0.00 2.80; C2 1.32 -1.86 3.92; H3 0.85 -2.83 4.09; C4 2.06 -1.49 2.77; H5 2.29 -2.14 1.93; C6 2.49 -0.15 2.93; H7 3.07 0.43 2.21; C8 2.01 0.31 4.19; H9 2.18 1.30 4.60; C10 1.30 -0.75 4.80; H11 0.85 -0.74 5.79; C12 -2.25 0.07 4.00; H13 -2.75 -0.86 4.23; C14 -1.32 0.75 4.83; H15 -1.02 0.44 5.83; C16 -0.87 1.90 4.14; H17 -0.17 2.64 4.51; C18 -1.57 1.97 2.90; H19 -1.47 2.75 2.15; C20 -2.40 0.83 2.81; H21 -3.05 0.57 1.97; Cl22 1.45 2.87 2.24; Cl23 -1.22 -2.17 2.23; Si(s) 0.47 0.16 0.02; Hf(s) 1.36 2.80 -0.21; Hf(s) -1.29 -1.82 -0.31"}}, "notes": ["Whatever has over nine atoms other than H is in a wider cell than the rest. Each energy is taken against its own cell's clean slab.", "In r²SCAN+rVV10, optB88-vdW, RPBE the top lies below the reactants or the products, so the barrier is only the rise to the higher of those."], "run_times": ["a search for a fragment's poses with the learned potential PET-MAD (119 atoms): 1,873 s on 16 vCPUs (AMD EPYC).", "a search for a step's saddles with the learned potential PET-MAD (119 atoms): 760 s on 16 vCPUs (AMD EPYC).", "rev-vdW-DF2 search for a saddle and its ends in our DFT code, with the learned potential PET-MAD choosing the steps, 2 runs (119 atoms): 1,165 to 1,799 s each on 16 vCPUs (AMD EPYC).", "rev-vdW-DF2 relaxation of a slab in our DFT code (96 atoms): 89 s on 16 vCPUs (AMD EPYC).", "rev-vdW-DF2 single point on a slab in our DFT code, with a search for lower electronic states, 3 runs (96 to 119 atoms): 130 to 369 s each on 16 vCPUs (AMD EPYC, Intel Xeon).", "r²SCAN+rVV10 single point on a slab in our DFT code, with a search for lower electronic states, 2 runs (96 to 119 atoms): 256 to 327 s each on 16 vCPUs (AMD EPYC, Intel Xeon).", "optB88-vdW single point on a slab in our DFT code, with a search for lower electronic states, 2 runs (96 to 119 atoms): 138 to 160 s each on 16 vCPUs (Intel Xeon).", "RPBE single point on a slab in our DFT code, with a search for lower electronic states, 2 runs (96 to 119 atoms): 66 to 67 s each on 16 vCPUs (AMD EPYC).", "searches for saddles and their ends with a learned potential, and not DFT (119 atoms): 31 s on one shared H100.", "rev-vdW-DF2 force constants of an adsorbate by finite differences in our DFT code, 4 runs (119 atoms): 1,548 to 5,901 s each on 16 vCPUs (AMD EPYC, Intel Xeon)."]}